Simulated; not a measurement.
{"material": "amorphous La₂O₃", "defect": "Cr in place of La", "method": "These results are calculated by density functional theory, in the hybrid HSE06 unless a key names another functional. The film is modelled by 6 periodic cells, with no surface, which were chosen from 9 for a low energy and a wide gap. First the learned potential PET-MAD-S 1.6 quenched them from the melt at about 400 K/ps, with springs to keep hot anions from pairing. r²SCAN then aged each by keeping whichever of over 100 local disturbances lowered it, and r²SCAN+rVV10 relaxed it to zero stress. Plain r²SCAN then relaxed its atoms once more. Each site is a random La atom of a cell. The film only relaxes about the defect, and isn't melted or annealed with it, so an impurity that was there during growth may be bonded otherwise. Our plane-wave PAW DFT code relaxed each charge at fixed volume and spin, first in r²SCAN (500 eV) from distorted starts and from the neighbouring charges' structures, and then in HSE06 (450 eV) from the best of those, at Γ. Spin–orbit coupling and zero-point motion are left out. Charged cells have Kumagai and Oba's correction, and vertical levels that of Gake et al., both in our own code, with the film's dielectric constants from perturbation theory in r²SCAN, at Γ in one to three of its cells.", "known_error": "In our tests, mostly on vacancies, H and main-group guests in oxides and nitrides, a site's thermodynamic level in HSE06 moved by 0.05 eV in VASP at the same structures (root mean square), by 0.2 in a cell four times as large, and by 0.2 with 60% more starts, which moved a mean of six sites by 0.1. Most hardly moved, and a few by 1 eV or more. Those starts moved HSE06's vertical levels by 0.4 eV, and formation energies in both HSE06 and r²SCAN by 0.2, apart from two sites in Si₃N₄. Where we compared them, HSE06's gaps of such cells lay from about 1.5 eV under measured ones (SiO₂ and AlN) to about 1 over (Nb₂O₅), so whether a level near an edge is in a real film's gap isn't settled.", "check_against_measurements": "In HSE06, eleven vertical levels in amorphous oxides were 0.9 eV from measured absorption, photoemission and detrapping energies (root mean square), which misses our bar of 0.6, though an absorption also has the attraction that these leave out. The error in a change was 1.2 eV, against 2.1 for predicting none. HSE06's thermodynamic levels in two silicate glasses failed against redox potentials in melts: under 80% of pairs were in order, and changes were worse than predicting none. A melt compensates each charge and these cells don't, and the errors follow the defect's charge, by about 1 eV for each unit.", "definitions": "A level is the Fermi level at which two relaxed charges are equal in energy, whatever barrier lies between them. A vertical level keeps the atoms of its first charge, and has no attraction between electron and hole. Each method's edges are its own highest filled and lowest empty levels of the same cell with nothing added. They can be tail states, and they and the film's own traps can lie on the miscoordinated atoms that a fast quench leaves. U is the level at which a charge gains an electron less that at which it loses one. It is given only at sites where every carrier is on or beside the defect, and the spin on the Cr changes in both steps with no bond between anions made or broken, so its mean needn't be the difference of the mean levels. A carrier counts as spread if under about half of it lies in a sphere of 15 atoms' volume. So small a cell can't hold a shallow, hydrogen-like state. A state with no unpaired electron is spin-restricted. Each method has its own state of each charge, which is the lowest that it found, except that one with a spread carrier has to be 0.7 eV lower to count, and one with a carrier trapped elsewhere 0.5 eV. Charges that weren't tried can be lower, as the film itself can trap further carriers. A bond is any contact within 0.45 Å of the covalent radii's sum that no third atom bridges at over 80°. Formation energies have the Fermi level at the method's own valence edge, and exchange atoms with bcc Cr and double hcp La. They leave out what the glass itself gained, where undoing the defect shows a gain. If the Cr held all the change, its formal valence would be the charge plus 3.", "charges_tried": ["+3", "+2", "+1", "0", "−1"], "sites": 6, "levels": [{"charges": "+3/+2", "above_valence_edge_in_hse06_ev": {"mean": 0.75, "standard_deviation": 0.15, "sites": 6}, "below_conduction_edge_in_hse06_ev": {"mean": 4.01, "standard_deviation": 0.1, "sites": 6}, "above_valence_edge_by_site_in_hse06_ev": [0.81, 0.85, 0.62, 0.92, 0.8, 0.52], "above_valence_edge_in_r2scan_ev": {"mean": 0.55, "standard_deviation": 0.12, "sites": 6}}, {"charges": "+2/+1", "above_valence_edge_in_hse06_ev": {"mean": 1.49, "standard_deviation": 0.09, "sites": 6}, "below_conduction_edge_in_hse06_ev": {"mean": 3.27, "standard_deviation": 0.08, "sites": 6}, "above_valence_edge_by_site_in_hse06_ev": [1.6, 1.59, 1.41, 1.45, 1.41, 1.48], "above_valence_edge_in_r2scan_ev": {"mean": 1.1, "standard_deviation": 0.13, "sites": 6}}, {"charges": "+1/0", "above_valence_edge_in_hse06_ev": {"mean": 2.28, "standard_deviation": 0.16, "sites": 6}, "below_conduction_edge_in_hse06_ev": {"mean": 2.48, "standard_deviation": 0.23, "sites": 6}, "above_valence_edge_by_site_in_hse06_ev": [2.01, 2.45, 2.16, 2.32, 2.42, 2.29], "above_valence_edge_in_r2scan_ev": {"mean": 1.9, "standard_deviation": 0.15, "sites": 6}}, {"charges": "0/−1", "above_valence_edge_in_hse06_ev": {"mean": 3.16, "standard_deviation": 0.36, "sites": 6}, "below_conduction_edge_in_hse06_ev": {"mean": 1.6, "standard_deviation": 0.33, "sites": 6}, "above_valence_edge_by_site_in_hse06_ev": [3.03, 3.4, 3.21, 3.43, 3.39, 2.51], "above_valence_edge_in_r2scan_ev": {"mean": 2.63, "standard_deviation": 0.33, "sites": 6}}], "vertical_levels": [{"from_charge": "+3", "to_charge": "+2", "above_valence_edge_in_hse06_ev": {"mean": 2.01, "standard_deviation": 0.14, "sites": 6}, "below_conduction_edge_in_hse06_ev": {"mean": 2.75, "standard_deviation": 0.05, "sites": 6}, "above_valence_edge_by_site_in_hse06_ev": [2.24, 2.06, 1.86, 2.03, 1.93, 1.94]}, {"from_charge": "+2", "to_charge": "+3", "above_valence_edge_in_hse06_ev": {"mean": -0.21, "standard_deviation": 0.08, "sites": 3}, "below_conduction_edge_in_hse06_ev": {"mean": 4.98, "standard_deviation": 0.11, "sites": 3}, "above_valence_edge_by_site_in_hse06_ev": [null, -0.29, null, -0.13, -0.2, null], "notes_on_hse06": ["At 3 of the 6 sites there is no value, as a carrier lay away from the defect, the orbital nearest the gap wasn't the defect's, the changed state wasn't found on it, or a calculation failed. The mean leaves such sites out.", "At 3 of the 6 sites it lies within the valence band."]}, {"from_charge": "+2", "to_charge": "+1", "above_valence_edge_in_hse06_ev": {"mean": 2.66, "standard_deviation": 0.16, "sites": 6}, "below_conduction_edge_in_hse06_ev": {"mean": 2.1, "standard_deviation": 0.25, "sites": 6}, "above_valence_edge_by_site_in_hse06_ev": [2.36, 2.79, 2.68, 2.67, 2.6, 2.82]}, {"from_charge": "+1", "to_charge": "+2", "above_valence_edge_in_hse06_ev": {"mean": 0.21, "standard_deviation": 0.15, "sites": 6}, "below_conduction_edge_in_hse06_ev": {"mean": 4.55, "standard_deviation": 0.2, "sites": 6}, "above_valence_edge_by_site_in_hse06_ev": [-0.02, 0.43, 0.22, 0.25, 0.19, 0.18], "notes_on_hse06": ["At 1 of the 6 sites it lies within the valence band."]}, {"from_charge": "+1", "to_charge": "0", "above_valence_edge_in_hse06_ev": {"mean": 4.2, "standard_deviation": 0.31, "sites": 6}, "below_conduction_edge_in_hse06_ev": {"mean": 0.56, "standard_deviation": 0.4, "sites": 6}, "above_valence_edge_by_site_in_hse06_ev": [3.59, 4.28, 4.19, 4.46, 4.25, 4.43]}, {"from_charge": "0", "to_charge": "+1", "above_valence_edge_in_hse06_ev": {"mean": 0.52, "standard_deviation": 0.19, "sites": 6}, "below_conduction_edge_in_hse06_ev": {"mean": 4.24, "standard_deviation": 0.2, "sites": 6}, "above_valence_edge_by_site_in_hse06_ev": [0.56, 0.44, 0.66, 0.57, 0.71, 0.19]}, {"from_charge": "0", "to_charge": "−1", "above_valence_edge_in_hse06_ev": {"mean": 4.53, "standard_deviation": 0.39, "sites": 5}, "below_conduction_edge_in_hse06_ev": {"mean": 0.21, "standard_deviation": 0.34, "sites": 5}, "above_valence_edge_by_site_in_hse06_ev": [4.59, 4.86, 4.65, null, 4.71, 3.86], "notes_on_hse06": ["At 2 of the 6 sites it lies within the conduction band.", "At 1 of the 6 sites there is no value, as a carrier lay away from the defect, the orbital nearest the gap wasn't the defect's, the changed state wasn't found on it, or a calculation failed. The mean leaves such sites out."]}, {"from_charge": "−1", "to_charge": "0", "above_valence_edge_in_hse06_ev": {"mean": 1.38, "standard_deviation": 0.17, "sites": 6}, "below_conduction_edge_in_hse06_ev": {"mean": 3.38, "standard_deviation": 0.2, "sites": 6}, "above_valence_edge_by_site_in_hse06_ev": [1.21, 1.52, 1.32, 1.47, 1.58, 1.17]}], "u_by_charge_in_hse06_ev": {"+2": {"mean": 0.74, "standard_deviation": 0.15, "sites": 6}, "+1": {"mean": 0.79, "standard_deviation": 0.2, "sites": 6}, "0": {"mean": 0.89, "standard_deviation": 0.33, "sites": 6}}, "states_in_hse06": [{"charge": "+3", "sites_where_it_is_the_lowest_of_the_charges_tried_somewhere_in_the_gap": 6, "sites_by_unpaired_electrons": {"0": 6}, "bonds_of_the_added_Cr": {"O": {"mean_number": 4.0, "mean_length_angstrom": 1.63}}, "formation_energy_in_r2scan_ev": {"mean": 0.27, "standard_deviation": 0.63, "sites": 6}}, {"charge": "+2", "sites_by_where_its_carriers_lie": {"on or beside the defect": 6}, "sites_where_it_is_the_lowest_of_the_charges_tried_somewhere_in_the_gap": 6, "sites_by_unpaired_electrons": {"1": 6}, "sites_by_element_with_most_spin": {"Cr": 6}, "spin_on_the_added_Cr_where_the_state_has_unpaired_electrons": {"mean": 0.98, "standard_deviation": 0.05, "sites": 6}, "bonds_of_the_added_Cr": {"O": {"mean_number": 4.3, "mean_length_angstrom": 1.74}}, "formation_energy_in_r2scan_ev": {"mean": 0.82, "standard_deviation": 0.65, "sites": 6}}, {"charge": "+1", "sites_by_where_its_carriers_lie": {"on or beside the defect": 6}, "sites_where_it_is_the_lowest_of_the_charges_tried_somewhere_in_the_gap": 6, "sites_by_unpaired_electrons": {"2": 6}, "sites_by_element_with_most_spin": {"Cr": 6}, "spin_on_the_added_Cr_where_the_state_has_unpaired_electrons": {"mean": 1.87, "standard_deviation": 0.06, "sites": 6}, "bonds_of_the_added_Cr": {"O": {"mean_number": 4.3, "mean_length_angstrom": 1.82}}, "formation_energy_in_r2scan_ev": {"mean": 1.92, "standard_deviation": 0.61, "sites": 6}}, {"charge": "0", "sites_by_where_its_carriers_lie": {"on or beside the defect": 6}, "sites_where_it_is_the_lowest_of_the_charges_tried_somewhere_in_the_gap": 6, "sites_by_unpaired_electrons": {"3": 6}, "sites_by_element_with_most_spin": {"Cr": 6}, "spin_on_the_added_Cr_where_the_state_has_unpaired_electrons": {"mean": 2.82, "standard_deviation": 0.02, "sites": 6}, "bonds_of_the_added_Cr": {"O": {"mean_number": 5.0, "mean_length_angstrom": 2.0}}, "formation_energy_in_r2scan_ev": {"mean": 3.83, "standard_deviation": 0.52, "sites": 6}}, {"charge": "−1", "sites_by_where_its_carriers_lie": {"on or beside the defect": 6}, "sites_where_it_is_the_lowest_of_the_charges_tried_somewhere_in_the_gap": 6, "sites_by_unpaired_electrons": {"4": 6}, "sites_by_element_with_most_spin": {"Cr": 6}, "spin_on_the_added_Cr_where_the_state_has_unpaired_electrons": {"mean": 3.68, "standard_deviation": 0.04, "sites": 6}, "bonds_of_the_added_Cr": {"O": {"mean_number": 4.2, "mean_length_angstrom": 2.08}}, "formation_energy_in_r2scan_ev": {"mean": 6.46, "standard_deviation": 0.61, "sites": 6}}], "film": {"cells": 6, "atoms_in_a_cell": {"La": 42, "O": 63}, "atoms_of_all_its_cells_by_number_of_bonds_in_r2scan": {"La": {"5": 21, "6": 139, "7": 86, "8": 6}, "O": {"3": 15, "4": 277, "5": 82, "6": 4}}, "density_in_r2scan_rvv10_g_per_cm3": 6.2, "static_dielectric_constant_in_r2scan": 27.33, "electronic_dielectric_constant_in_r2scan": 4.31, "gap_in_hse06_ev": 4.76, "gap_in_r2scan_ev": 3.74, "cells_found_to_trap_one_hole_stably_with_nothing_added_in_hse06": "6 of 6", "level_of_that_hole_above_valence_edge_in_hse06_ev": {"mean": 0.87, "standard_deviation": 0.08, "sites": 6}, "cells_found_to_trap_one_electron_stably_with_nothing_added_in_hse06": "6 of 6", "level_of_that_electron_above_valence_edge_in_hse06_ev": {"mean": 4.09, "standard_deviation": 0.18, "sites": 6}}, "run_times": ["a batch of r²SCAN relaxations in our DFT code, 194 runs (105 atoms): 15 to 817 s each on 16 vCPUs (AMD EPYC, Intel Xeon).", "a batch of HSE06 relaxations in our DFT code, 49 runs (105 atoms): 53 to 1,498 s each on 16 vCPUs (AMD EPYC).", "a batch of HSE06 single points in our DFT code, 6 runs (105 atoms): 801 to 1,485 s each on 16 vCPUs (AMD EPYC)."]}